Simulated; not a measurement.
{"formula": "Sc2ZrGa4", "space_group": "Immm", "property": "magnetic ordering temperature, exchange couplings and magnons", "method": {"name": "r²SCAN linear response, with a classical Monte Carlo", "program": "The DFT code and UppASD 6.0.2"}, "notes": ["The spins are turned slightly, with all the electrons free to relax, and the energy is mapped on E = −Σ J e·e over pairs of unit vectors, so a positive J favours parallel spins.", "The Curie–Weiss temperature is much rougher than an ordering temperature, and can have the wrong sign where couplings compete.", "A coupling's neighbours are the number of such pairs that an atom of its first site has, on average."], "caution": "Some of these results are doubtful; see the notes after them.", "values": {"neel_temperature_K": 96, "mean_field_temperature_K": 134, "curie_weiss_temperature_K": 123, "model_keeps_the_order": true, "magnon_bandwidth_meV": 261, "mean_spins_with_what_they_induce_μB": {"Sc": 0.36}, "chief_couplings": [{"pair": "Sc–Sc", "distance_Å": 3.51, "neighbours": 4, "spins": "parallel", "J_meV": 4.92}, {"pair": "Sc–Sc", "distance_Å": 3.82, "neighbours": 2, "spins": "parallel", "J_meV": 2.11}, {"pair": "Sc–Sc", "distance_Å": 3.96, "neighbours": 2, "spins": "parallel", "J_meV": 1.44}, {"pair": "Sc–Sc", "distance_Å": 5.51, "neighbours": 4, "spins": "parallel", "J_meV": 1.4}, {"pair": "Sc–Sc", "distance_Å": 6.45, "neighbours": 4, "spins": "parallel", "J_meV": 0.3}, {"pair": "Sc–Sc", "distance_Å": 6.57, "neighbours": 1, "spins": "opposed", "J_meV": -0.4}, {"pair": "Sc–Sc", "distance_Å": 6.61, "neighbours": 4, "spins": "parallel", "J_meV": 0.29}, {"pair": "Sc–Sc", "distance_Å": 8.57, "neighbours": 4, "spins": "opposed", "J_meV": -0.36}]}, "structure": {"cell": {"a": 3.825, "b": 3.96, "c": 17.481}, "sites": [["Sc", "4i", 0, 0, 0.3122], ["Zr", "2b", 0, 0.5, 0.5], ["Ga", "4i", 0, 0, 0.148], ["Ga", "4j", 0.5, 0, 0.4329]], "relaxed_in": "r²SCAN", "starting_structure": "a calculated one from the Alexandria database"}, "ground_state": {"method": "r²SCAN", "program": "dft", "energy_above_hull_meV_per_atom": 44, "magnetic_order": "antiferromagnetic", "kind_of_order_is_decided_in_this_method": false}, "notes_on_the_results": {"notes": ["No d or f shell in it has a moment of over 0.25 μB, so the model takes the atoms with the largest moments for its spins. Such moments needn't act as rigid spins, so its temperatures may be far off.", "In this calculation it is a metal.", "All of one atom's couplings add up to: Sc +34.8 meV. In such a sum each counts as positive where it favours this order. The model fades them out between 12 and 24 Å, and each sum is of the faded ones, though the chief couplings are given whole. In the model, parallel spins lie 1.5 meV per spin above this order, with the structure held.", "In the model this order is stable against every small turn, so no spiral, canting or other order lies lower. But the DFT code, with all the couplings that its k-mesh gives and none faded out, warned that the order is unstable. So it is doubtful that the order holds, though the model keeps it.", "Moments this small change their size as they turn, which the model leaves out, so the temperatures may be wrong by a factor of two or more.", "The magnons are from linear spin-wave theory without anisotropy, and long waves travel at 18 km/s in the fastest direction. The long waves' speed in the slowest direction couldn't be settled. But the long waves depend too much on distant couplings for that to be given as a value. The higher magnons would be broadened by the electrons' spin flips. The model holds these small moments at a fixed size, so its magnons may be far off.", "The response is on a k-mesh of 360 points, with a smearing of 0.1 eV.", "A metal's distant couplings converge slowly. In our test on 142 metals of up to 16 atoms, by the force theorem, a k-mesh 1.5 times as fine, with the couplings faded out by 36 Å, changed the mean-field temperature by a median 1%. It changed those stiffnesses and magnon speeds that we would give as values by a median 3%, and one in ten by over 14%, and it reversed the order's stability against small turns in 9 of the metals.", "The remaining notes are on the crystal's structure and ground state.", "The magnetic order is undecided, since the lowest states are too close to rank with confidence. DFT often gives a metal weak moments that the real one lacks, so this one's may not be real."]}, "run_times": {"this_property": ["r²SCAN single point (14 atoms, 60 k-points, spin-polarised, light settings): 22 s on 4 vCPUs (Intel Xeon).", "r²SCAN single point with exchange couplings (14 atoms, 360 k-points, spin-polarised): 16 min on 16 vCPUs (Intel Xeon).", "UppASD, classical Heisenberg Monte Carlo temperature scan with the model's ground state and spin waves (4 spins and 1,772 couplings per cell, supercells of some thousands of spins): 11 min on 2 vCPUs (AMD EPYC).", "Together these used 4.6 vCPU-hours."]}}